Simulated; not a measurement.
{"property": "energy of a planar fault", "host": "CoAl", "host_structure": "B2", "fault": "antiphase boundary on (1 1 0), with a shift of 1/2[1 -1 1]", "condition": "+3% of normal strain", "series": ["The antiphase boundary on (1 1 0), with a shift of 1/2[1 -1 1] in B2 CoAl, by normal strain"], "definition": "The energy is the excess over the perfect crystal, for each unit of the fault's area. As it relaxed, its two sides moved 0.6 Å sideways from the ideal structure's. The strain lies along the normal, with the plane's lattice held, and the crystal free to shear. Every functional's energy is at r²SCAN's constant normal stress, and counts the work done against that, which is most of the strain's effect, so their agreement on it says little.", "method": "r²SCAN, with plane waves and PAW, in a periodic cell of 24 atoms with no vacuum, and one fault in its 25 Å. Its structure was searched for in the unstrained neutral crystal. The learned potential PET-MAD relaxed 4 shaken starts, and 4 in cells doubled in the plane. r²SCAN relaxed the ideal structure, the potential's lowest and a shake of the best, with the atoms and the cell's third vector free. No atom was added or removed. The best was then shaken and relaxed again with the normal strain, so a quite different form that this favours would be missed. The plane waves faded out smoothly about a cutoff of 510 eV, with Gaussian smearing of 0.2 eV, and energies are taken to zero width. It was relaxed on 15×10×2 (generalised) k-points, and its energy is on 29×20×4 (generalised). r²SCAN gives the perfect crystal a moment of up to 0.16 μB an atom, though it isn't a magnet, so every run was without spin. PBEsol, RPBE and LDA repeated it as single points on r²SCAN's structures, at 390, 390 and 390 eV. The structures were scaled by 1.000 for PBEsol, 1.018 for RPBE and 0.989 for LDA, which brings the pure host to that functional's own volume. There is no spin–orbit coupling, and no vibration or temperature. Neighbours are listed out to 2.98 Å, or to 1.22 times the nearest one's distance if that is more.", "known_errors": "This method missed its check against measurements. On 15 faults in eight ordered metals the median error was 41% (57 mJ/m²), 13 were too high, seven of them twofold or more, and only 52 of 75 pairs were in the right order. Cells half as long again moved 14 faults' energies by 1.2 mJ/m² (0.5%) on average, and at most by 9 (2.5%). A search with about three times the starts changed none of 19 boundaries drawn at random. A metal's expansion is an estimate, corrected by the finer mesh's stress and a guessed stiffness, and can differ by 0.05 Å from its relaxed structure's. The effect of strain or of carriers hasn't been checked against measurements.", "fault_energy_mJ_per_m2": {"r2SCAN": 1048, "PBEsol": 886, "RPBE": 764, "LDA": 937}, "agreement": "The methods agree on the sign. They span 284, or 31% of their mean size.", "at_the_fault_r2SCAN": {"energy_for_each_cell_of_the_plane_meV": 737.2, "area_of_that_cell_ang2": 11.27, "on_the_coarser_mesh_mJ_per_m2": 1050, "expansion_along_the_normal_ang": 0.19, "nearest_inequivalent_atoms": [{"element": "Co", "height_ang": -5.24, "neighbours_ang": "4 Al at 2.445, 2 Al at 2.486, 2 Al at 2.522, 2 Co at 2.823, 1 Co at 2.844, 1 Co at 2.857, 1 Co at 2.862, 1 Co at 2.867", "bader_charge_e": -1.99}, {"element": "Al", "height_ang": -5.23, "neighbours_ang": "4 Co at 2.445, 2 Co at 2.469, 2 Co at 2.500, 2 Al at 2.823, 1 Al at 2.863, 1 Al at 2.868, 1 Al at 2.875, 1 Al at 2.892", "bader_charge_e": 2.05}, {"element": "Co", "height_ang": -3.2, "neighbours_ang": "2 Al at 2.442, 2 Al at 2.450, 2 Al at 2.469, 2 Al at 2.515, 2 Co at 2.823, 2 Co at 2.843, 1 Co at 2.857, 1 Co at 2.942", "bader_charge_e": -2.05}, {"element": "Al", "height_ang": -3.15, "neighbours_ang": "2 Co at 2.442, 2 Co at 2.450, 2 Co at 2.479, 2 Co at 2.522, 1 Al at 2.802, 2 Al at 2.823, 1 Al at 2.875, 1 Al at 2.887, 1 Al at 2.892", "bader_charge_e": 2.03}, {"element": "Al", "height_ang": -1.12, "neighbours_ang": "2 Co at 2.440, 2 Co at 2.451, 2 Co at 2.515, 1 Co at 2.562, 2 Al at 2.762, 1 Al at 2.802, 2 Al at 2.823, 1 Al at 2.887", "bader_charge_e": 1.86}, {"element": "Co", "height_ang": -1.11, "neighbours_ang": "2 Al at 2.440, 2 Al at 2.451, 2 Al at 2.479, 1 Al at 2.562, 2 Co at 2.747, 2 Co at 2.823, 1 Co at 2.842, 1 Co at 2.942", "bader_charge_e": -1.91}]}, "perfect_crystal_r2SCAN": {"space_group": "Pm-3m (221)", "unstrained_cell_to_which_the_indices_refer": {"a_ang": 2.823, "b_ang": 2.823, "c_ang": 2.823, "alpha": 90.0, "beta": 90.0, "gamma": 90.0}, "bulk_modulus_at_fixed_shape_and_sites_GPa": 198, "stress_xx_yy_zz_GPa_tension_positive": [3.3, 1.8, 10.8], "atoms": [{"element": "Co", "neighbours_ang": "4 Al at 2.445, 4 Al at 2.494, 2 Co at 2.823, 4 Co at 2.866", "bader_charge_e": -2.04}, {"element": "Al", "neighbours_ang": "4 Co at 2.445, 4 Co at 2.494, 2 Al at 2.823, 4 Al at 2.866", "bader_charge_e": 2.04}]}, "structure_r2SCAN": {"space_group": "C2/m (12)", "cell_ang": [[2.823, 0.0, 0.0], [0.0, 3.993, 0.0], [-1.412, -1.408, 24.863]], "atoms_ang": ["Co 0.005 1.708 0.953", "Al 1.417 -0.288 0.953", "Co 0.005 -0.289 3.009", "Al 1.417 1.707 3.010", "Co 0.005 1.706 5.061", "Al 1.417 -0.291 5.069", "Co 0.005 -0.293 7.116", "Al 1.417 1.702 7.125", "Co 0.005 1.694 9.150", "Al 1.417 -0.307 9.205", "Co 0.005 -0.375 11.242", "Al 1.417 1.628 11.231", "Co 1.417 0.387 13.472", "Al 0.005 2.377 13.483", "Co 1.417 2.311 15.564", "Al 0.005 0.320 15.508", "Co 1.417 0.305 17.598", "Al 0.005 2.303 17.589", "Co 1.417 2.299 19.652", "Al 0.005 0.303 19.645", "Co 1.417 0.301 21.705", "Al 0.005 2.298 21.704", "Co 1.417 2.297 23.760", "Al 0.005 0.301 23.760"]}, "run_times": ["r²SCAN relaxation of the perfect crystal, in the DFT code (2 atoms): 21 s on 8 vCPUs (AMD EPYC).", "a search of a boundary's structures on the learned potential PET-MAD (24 atoms): 32 s on 16 vCPUs (AMD EPYC).", "r²SCAN relaxation of a fault, with single points of it and of the perfect crystal, in the DFT code (24 atoms): 317 s on 16 vCPUs (AMD EPYC).", "r²SCAN relaxation of a fault under its strain or carriers, with single points of it and of the perfect crystal, in the DFT code (24 atoms): 943 s on 16 vCPUs (Intel Xeon).", "PBEsol search for the perfect crystal's volume, in the DFT code (2 atoms): 4 s on 8 vCPUs (AMD EPYC).", "PBEsol single points on r²SCAN's structures, in the DFT code (24 atoms): 79 s on 16 vCPUs (Intel Xeon).", "RPBE search for the perfect crystal's volume, in the DFT code (2 atoms): 7 s on 8 vCPUs (AMD EPYC).", "RPBE single points on r²SCAN's structures, in the DFT code (24 atoms): 68 s on 16 vCPUs (AMD EPYC).", "LDA search for the perfect crystal's volume, in the DFT code (2 atoms): 5 s on 8 vCPUs (AMD EPYC).", "LDA single points on r²SCAN's structures, in the DFT code (24 atoms): 92 s on 16 vCPUs (Intel Xeon)."]}